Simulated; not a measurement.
{"conductor": "Cu (fcc)", "boundary": "Σ9 (114)[1-10] symmetric tilt boundary", "disorientation_deg": 38.9, "guest": "Zn", "series": ["The resistance that guests add to the Σ9 (114)[1-10] symmetric tilt boundary of Cu (fcc)", "The resistance that Zn adds to conductors' grain boundaries"], "method": "Landauer transmission at zero bias between two semi-infinite perfect crystals, from plane-wave PAW DFT in our DFT code, in r²SCAN, PBEsol and LAK (the meta-GGA of Lebeda, Aschebrock and Kümmel), all on one structure. The junction's potential comes from a slab of 128 atoms, with about 15 Å or more of each crystal, k-points that span 38 Å or more, a Gaussian smearing of 0.1 eV and no search for lower electronic states. Each crystal's potential comes from a bulk run of its own. The plane waves fade out smoothly around 450 eV in r²SCAN, 360 eV in PBEsol and 570 eV in LAK. The conductance per area, G, is averaged over the electrons' energies at 300 K, with the atoms at rest, and is summed over 1,396 inequivalent k-points in r²SCAN, which the program refined. With G₁ and G₂ the perfect crystals' ballistic conductances, the specific resistance is 1/G − (1/G₁ + 1/G₂)/2, a formula that takes the arriving electrons' directions to be randomised. 1 fΩ m² is 10⁻¹⁵ Ω m². Those sizes and methods are of the cell with 3.69 guests per nm². The clean boundary has the same cutoffs, in its own repeat.", "structure_found_by": "The clean boundary is flat, ordered and at 0 K. 12,279 trials on interatomic potentials, ranked by the learned potential PET-MAD, proposed its forms. r²SCAN relaxed the best in a periodic bicrystal, whose boundaries are about 11 Å apart, and this is the lowest that ended soundly, or the simplest that ties with it. It was then set between two perfect crystals at r²SCAN's lattice, which were held at the offset of that bicrystal's grains, and r²SCAN relaxed the 24 Å between them again, in a slab with about 7 Å or more of each. At 0.92 guests per nm², a learned potential proposed the guest's sites, r²SCAN relaxed 7 of them, and the lowest sound one was taken. Each denser cell starts from that site in a smaller repeat, with no new search, so it needn't be the lowest form at its coverage, and whether it would form wasn't calculated. Every cell was relaxed as a bicrystal with guests at one of its two boundaries, whose grains could part and slide, and then between perfect crystals as the clean one was. The guests are an ordered array, and not a random one. The dilute guest had no moment over 0.1 μB, so no cell has spin.", "tests": "On 15 ordered grain boundaries in 11 conductors, 25 Å of each crystal in the slab changed the resistance by at most 0.5%. Relaxing a region about 10 Å thicker around each of those boundaries changed its resistance by at most 2%. As a second code, SIESTA with TBtrans repeated 200 of our smaller ordered boundaries in PBEsol, on the same structures and by the same formula. Of those, 95 had a guest, and 183 were drawn at random. It gave no result on 2 more. Our DFT code's whole resistance differed from SIESTA's by a median 1.3%, and by at most 20%. In seven null tests, in which the guest was the host's own atom in a shaken supercell, the resistance came within 1.5% of the clean boundary's, and our margin for a real change is twice that. Without the refined run, what the guests add in the main method moved by a median 0.2% of the clean boundary's resistance, and by at most 3%, in 51 cells of 19 cases. A null test at copper's coherent twin was then 3.6% off, so without that run the margin is 7% at a boundary that reflects under a tenth.", "lab_check": "We found no usable measurement of what a known amount of an impurity adds to a boundary's resistance. On elemental metals' clean boundaries this method missed its lab check, as in earlier studies, since real polycrystals resisted up to several times as much.", "doubts": ["Some of these results are doubtful; see the notes after them."], "the_dilute_site": {"about": "In r²SCAN, PBEsol and RPBE, on r²SCAN's structures, scaled to each method's lattice, at a fixed length and at 0 K. A negative energy favours the boundary over the guest's lowest site in the bulk. In 20 tests, twice the area moved such an energy by about 0.04 eV on average (3 to 6% of the mean size), and by 0.2 eV at most. The lab check above isn't of these energies.", "sort": "in place of Cu", "distance_from_the_boundary's_plane_A": 2.01, "segregation_energy_eV": {"r²SCAN": -0.08, "PBEsol": -0.09, "RPBE": -0.08}}, "by_coverage": [{"guests_per_nm2": 0.92, "guests'_spacing_along_their_rows_and_between_those_A": [10.1, 10.7], "doubts": ["Some of these results are doubtful; see the notes after them."], "results": {"r²SCAN": {"specific_resistance_fOhm_m2": 0.117, "conductance_per_fOhm_m2": 0.9997, "perfect_crystal's_ballistic_conductance_per_fOhm_m2": 1.13, "percent_of_channels_reflected": 11.7, "program's_estimate_of_the_k_sum's_error_in_the_conductance_percent": 0.3}, "PBEsol": {"specific_resistance_fOhm_m2": 0.117, "conductance_per_fOhm_m2": 1.003, "perfect_crystal's_ballistic_conductance_per_fOhm_m2": 1.14, "percent_of_channels_reflected": 11.7, "program's_estimate_of_the_k_sum's_error_in_the_conductance_percent": 0.3}, "LAK": {"specific_resistance_fOhm_m2": 0.122, "conductance_per_fOhm_m2": 0.9926, "perfect_crystal's_ballistic_conductance_per_fOhm_m2": 1.13, "percent_of_channels_reflected": 12.2, "program's_estimate_of_the_k_sum's_error_in_the_conductance_percent": 0.3}}, "clean_boundary's_specific_resistance_fOhm_m2": {"r²SCAN": 0.118, "PBEsol": 0.118, "LAK": 0.122}, "added_resistance_fOhm_m2": {"r²SCAN": 0.0, "PBEsol": -0.001, "LAK": 0.0}, "added_as_percent_of_the_clean": {"r²SCAN": 0, "PBEsol": -1, "LAK": 0}, "agreement": "The change is within our margin of 3% in every method.", "in_r²SCAN": {"guest's_neighbours_within_1.25_times_its_shortest_bonds_A": {"Cu": [2.54, 2.54, 2.63, 2.65, 2.65, 2.66, 2.66, 2.68, 2.69, 2.69, 2.71, 2.71, 2.73]}, "widening_over_the_clean_boundary_A": 0.01, "grains'_slide_from_the_start_A": 0.0, "largest_change_in_a_distance_under_3.5_A_from_the_start_A": 0.02, "guest's_Bader_charge_e": 0.28}, "notes_on_the_results": {"doubts": ["In r²SCAN and PBEsol and LAK this cell or the clean one lacks the second, refined self-consistent run, so their difference is less sure."]}}, {"guests_per_nm2": 3.69, "guests'_spacing_along_their_rows_and_between_those_A": [2.5, 10.7], "doubts": ["Some of these results are doubtful; see the notes after them."], "results": {"r²SCAN": {"specific_resistance_fOhm_m2": 0.132, "conductance_per_fOhm_m2": 0.9855, "perfect_crystal's_ballistic_conductance_per_fOhm_m2": 1.13, "percent_of_channels_reflected": 13.0, "program's_estimate_of_the_k_sum's_error_in_the_conductance_percent": 0.3}, "PBEsol": {"specific_resistance_fOhm_m2": 0.13, "conductance_per_fOhm_m2": 0.9897, "perfect_crystal's_ballistic_conductance_per_fOhm_m2": 1.14, "percent_of_channels_reflected": 12.8, "program's_estimate_of_the_k_sum's_error_in_the_conductance_percent": 0.3}, "LAK": {"specific_resistance_fOhm_m2": 0.139, "conductance_per_fOhm_m2": 0.9767, "perfect_crystal's_ballistic_conductance_per_fOhm_m2": 1.13, "percent_of_channels_reflected": 13.6, "program's_estimate_of_the_k_sum's_error_in_the_conductance_percent": 0.4}}, "clean_boundary's_specific_resistance_fOhm_m2": {"r²SCAN": 0.118, "PBEsol": 0.118, "LAK": 0.122}, "added_resistance_fOhm_m2": {"r²SCAN": 0.014, "PBEsol": 0.012, "LAK": 0.017}, "added_as_percent_of_the_clean": {"r²SCAN": 12, "PBEsol": 10, "LAK": 14}, "agreement": "All 3 methods with a value have it raise the resistance, by 10% to 14%.", "in_r²SCAN": {"guest's_neighbours_within_1.25_times_its_shortest_bonds_A": {"Zn": [2.53, 2.53], "Cu": [2.64, 2.67, 2.67, 2.67, 2.67, 2.67, 2.72, 2.72, 2.73, 2.74, 2.74]}, "widening_over_the_clean_boundary_A": 0.05, "grains'_slide_from_the_start_A": 0.01, "largest_change_in_a_distance_under_3.5_A_from_the_start_A": 0.07, "guest's_Bader_charge_e": 0.22}, "notes_on_the_results": {"doubts": ["In r²SCAN and PBEsol and LAK this cell or the clean one lacks the second, refined self-consistent run, so their difference is less sure."]}}], "the_boundary": {"about": "In r²SCAN, for the clean boundary in the periodic bicrystal. A bond joins atoms within 3.05 Å. An atom is disturbed if its neighbours lie, as a root mean square, over a tenth of the shortest bond from their places in either grain. The grains are distorted even in their middles, so the bicrystal's two boundaries interact. ", "lattice_constants_A": [3.576, 3.576, 3.576], "energy_J_m2": 0.664, "excess_volume_A3_per_A2": 0.12, "repeat's_area_A2": 27.1, "the_boundary's_plane_is": "a glide plane", "disturbed_atoms_per_nm2": 51.6, "net_bonds_missing_per_nm2": 7.4, "shortest_distances_A": {"bicrystal": {"Cu–Cu": 2.41}, "bulk": {"Cu–Cu": 2.53}}}, "structure_at_3.69_guests_per_nm2": {"guest's_place_among_the_atoms_between_counted_from_0": 23, "repeat_in_the_plane_A": [[2.5284, 0.0, 0.0], [0.0, 10.727, 0.0]], "lower_crystal": {"fills_the_heights_below_A": -0.379, "vectors_A": [[-2.5284, 0.0, 0.0], [0.0, -10.727, 0.0], [1.2642, -4.1716, 0.4214]], "atoms_A": [["Cu", 1.898, 8.045, 5.731]]}, "atoms_between_A": [["Cu", 1.899, 2.093, -0.17], ["Cu", 0.635, 8.64, 0.242], ["Cu", 1.899, 4.477, 0.684], ["Cu", 0.635, 0.304, 1.081], ["Cu", 1.899, 6.856, 1.512], ["Cu", 0.635, 2.697, 1.939], ["Cu", 1.9, 9.236, 2.331], ["Cu", 0.636, 5.083, 2.801], ["Cu", 1.9, 0.9, 3.171], ["Cu", 0.636, 7.457, 3.62], ["Cu", 1.9, 3.302, 4.052], ["Cu", 0.636, 9.824, 4.416], ["Cu", 1.901, 5.701, 4.926], ["Cu", 0.637, 1.492, 5.253], ["Cu", 1.901, 8.045, 5.745], ["Cu", 0.637, 3.936, 6.152], ["Cu", 1.901, 10.399, 6.484], ["Cu", 0.637, 6.296, 7.097], ["Cu", 1.902, 2.128, 7.293], ["Cu", 0.636, 8.621, 7.889], ["Cu", 1.902, 4.494, 8.292], ["Cu", 0.637, 0.342, 8.482], ["Cu", 0.639, 2.601, 9.381], ["Zn", 1.9, 6.864, 9.457], ["Cu", 1.901, 9.494, 9.895], ["Cu", 0.636, 4.744, 10.485], ["Cu", 0.637, 0.692, 10.911], ["Cu", 0.636, 8.159, 11.486], ["Cu", 1.902, 2.698, 11.571], ["Cu", 1.901, 6.107, 12.078], ["Cu", 1.901, 10.18, 12.571], ["Cu", 0.637, 4.137, 13.068], ["Cu", 0.638, 1.515, 13.565], ["Cu", 1.9, 8.0, 13.642], ["Cu", 1.901, 5.715, 14.49], ["Cu", 0.636, 9.886, 14.72], ["Cu", 1.901, 3.264, 15.066], ["Cu", 0.636, 7.492, 15.706], ["Cu", 1.9, 0.955, 15.867], ["Cu", 0.636, 5.039, 16.488], ["Cu", 1.9, 9.303, 16.838], ["Cu", 0.636, 2.688, 17.219], ["Cu", 1.9, 6.852, 17.738], ["Cu", 0.635, 0.346, 18.044], ["Cu", 1.9, 4.458, 18.558], ["Cu", 0.635, 8.666, 18.929], ["Cu", 1.9, 2.094, 19.351], ["Cu", 0.635, 6.259, 19.811], ["Cu", 1.899, 10.448, 20.172], ["Cu", 0.635, 3.87, 20.645], ["Cu", 1.899, 8.058, 21.037], ["Cu", 0.635, 1.49, 21.461], ["Cu", 1.899, 5.665, 21.897], ["Cu", 0.635, 9.839, 22.289], ["Cu", 1.899, 3.272, 22.732], ["Cu", 0.635, 7.454, 23.145]], "upper_crystal": {"fills_the_heights_above_A": 23.353, "vectors_A": [[2.5284, 0.0, 0.0], [0.0, 10.727, 0.0], [-1.2642, 4.1716, 0.4214]], "atoms_A": [["Cu", 0.634, 2.677, 17.243]]}}, "notes_on_the_results": {"doubts": ["Few or none of the search's random starts led straight to this form, so a lower one may well exist."]}, "run_times": ["r²SCAN relaxation between two leads, in our DFT code (90 atoms): 10 s on one H200.", "r²SCAN relaxation of a bicrystal and its third vector, in our DFT code (216 atoms): 20 s on one H100.", "r²SCAN relaxation of a bicrystal and its third vector, in our DFT code (216 atoms): 149 s on 32 vCPUs (Intel Xeon).", "r²SCAN relaxation between two leads, in our DFT code, 2 runs (90 to 360 atoms): 20 to 45 s each on one H100.", "r²SCAN transmission in our DFT code, 2 runs (128 to 512 atoms): 85 to 1,285 s each on one H100.", "PBEsol transmission in our DFT code, 2 runs (128 to 512 atoms): 89 to 1,304 s each on one H100.", "LAK transmission in our DFT code, 2 runs (128 to 512 atoms): 95 to 2,669 s each on one H100.", "r²SCAN relaxation of a bicrystal and its third vector, in our DFT code, 2 runs (54 atoms): 28 to 117 s each on 16 vCPUs (AMD EPYC, Intel Xeon).", "r²SCAN transmission in our DFT code (128 atoms): 3,206 s on 32 vCPUs (Intel Xeon).", "PBEsol transmission in our DFT code (128 atoms): 2,679 s on 32 vCPUs (AMD EPYC 9755).", "LAK transmission in our DFT code (128 atoms): 1,819 s on 32 vCPUs (AMD EPYC)."]}